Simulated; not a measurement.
{"formula": "Sc5TiNi6", "space_group": "Immm", "property": "Bader charges", "method": {"name": "r²SCAN, with Bader's analysis of the density", "program": "our DFT code", "known_error": "In our tests on over 100 crystals, our DFT code's and VASP's mean charges of an element differed by 0.01 e in the median, and by about 0.3 e at most, in perchlorates, where our DFT code's match a calculation with all the electrons."}, "notes": ["Sites are numbered by element in the order of the structure's list, and are given only where an element's atoms differ by 0.05 e or more.", "A Bader charge is not an oxidation state: in a salt it's usually smaller, and in an alloy it also counts how the atoms share the space.", "Our own script averages the atoms' charges, and gives any maximum of the density on a bond between two like atoms of a non-metal or metalloid to those atoms.", "Electrons between the atoms, as in an electride, count as an atom's unless the density has a maximum there."], "structure": {"cell": {"a": 4.396, "b": 6.254, "c": 13.303}, "sites": [["Sc", "2a", 0, 0, 0], ["Sc", "4i", 0, 0, 0.3303], ["Sc", "4j", 0.5, 0, 0.1655], ["Ti", "2d", 0.5, 0, 0.5], ["Ni", "4h", 0, 0.226, 0.5], ["Ni", "8l", 0, 0.2659, 0.1548]], "relaxed_in": "r²SCAN", "starting_structure": "a calculated one from the Alexandria database"}, "values": {"mean_charges_e": {"Sc": 1.48, "Ti": 1.33, "Ni": -1.46}, "charges_of_unlike_sites_e": {"Ni1": -1.36, "Ni2": -1.5}, "mean_basin_volumes_Å3": {"Sc": 10.9, "Ti": 10.3, "Ni": 19.7}}, "ground_state": {"method": "r²SCAN", "program": "our DFT code", "energy_above_hull_meV_per_atom": 18, "magnetic_order": "none"}, "run_times": {"this_property": ["Our DFT code, r²SCAN single point with Bader charges (12 atoms, 480 k-points): 50 s on 4 vCPUs (AMD EPYC)."]}}